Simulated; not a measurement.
{"formula": "Na2PO2N", "space_group": "Cmc2_1", "property": "Bader charges", "method": {"name": "r²SCAN, with Bader's analysis of the density", "program": "our DFT code", "known_error": "In our tests on over 100 crystals, our DFT code's and VASP's mean charges of an element differed by 0.01 e in the median, and by about 0.3 e at most, in perchlorates, where our DFT code's match a calculation with all the electrons."}, "notes": ["A Bader charge is not an oxidation state: in a salt it's usually smaller, and in an alloy it also counts how the atoms share the space.", "Our own script averages the atoms' charges, and gives any maximum of the density on a bond between two like atoms of a non-metal or metalloid to those atoms.", "The remaining notes are on the crystal's structure and ground state.", "The gap in r²SCAN is typically 20 to 30% too narrow, by our tests."], "values": {"mean_charges_e": {"Na": 0.87, "P": 3.76, "O": -1.62, "N": -2.26}, "mean_basin_volumes_Å3": {"Na": 8.7, "P": 3.1, "O": 18.4, "N": 17.4}}, "structure": {"cell": {"a": 10.107, "b": 6.087, "c": 4.863}, "sites": [["Na", "8b", 0.162, 0.1577, 0], ["P", "4a", 0, 0.3581, 0.4662], ["O", "8b", 0.1246, 0.2149, 0.525], ["N", "4a", 0, 0.4146, 0.1386]], "relaxed_in": "r²SCAN", "starting_structure": "a calculated one, made by putting other elements into a structure from the Materials Project or the Crystallography Open Database and relaxing it with the learned potential PET-OMat"}, "ground_state": {"method": "r²SCAN", "program": "our DFT code", "energy_above_hull_meV_per_atom": 0, "magnetic_order": "none"}, "run_times": {"this_property": ["Our DFT code, r²SCAN single point with Bader charges (12 atoms, 240 k-points): 26 s on 4 vCPUs (Intel Xeon)."]}}